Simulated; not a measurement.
{"formula": "Hf3NbAl2C2", "space_group": "P3m1", "property": "plasma frequency and Fermi velocity", "method": {"name": "r²SCAN", "program": "The DFT code and BoltzTraP2 26.3.1", "known_error": "In our tests on 28 metals, its plasma frequencies missed the measured ones by 13% in the median and were mostly too high, most of all in the magnets Fe and FeSn, at 1.7 and 2.6 times the measured."}, "notes": ["BoltzTraP2 interpolated the bands from 1264 irreducible k-points. The sums over the Fermi surface are at 300 K, without spin–orbit coupling. The plasma frequency is Drude's, unscreened. All electrons are taken to have one mean free path λ, which isn't calculated. Correlations that make electrons heavier are left out."], "values": {"plasma_frequency_eV": 3.48, "rms_fermi_velocity_1e5_m_per_s": 4.89, "resistivity_times_mean_free_path_1e-16_ohm_m2": 21.8, "lowest_plasma_frequency_eV": 2.5, "highest_plasma_frequency_eV": 3.88, "resistivity_times_mean_free_path_along_best_axis_1e-16_ohm_m2": 18.7, "resistivity_times_mean_free_path_along_worst_axis_1e-16_ohm_m2": 32.5}, "structure": {"cell": {"a": 3.214, "c": 14.282}, "sites": [["Hf", "1a", 0, 0, 0], ["Hf", "1a", 0, 0, 0.3289], ["Hf", "1b", "1/3", "2/3", 0.5067], ["Nb", "1b", "1/3", "2/3", 0.8254], ["Al", "1a", 0, 0, 0.6702], ["Al", "1b", "1/3", "2/3", 0.1647], ["C", "1c", "2/3", "1/3", 0.4171], ["C", "1c", "2/3", "1/3", 0.9109]], "relaxed_in": "r²SCAN", "starting_structure": "a calculated one, made by putting other elements into a structure from the Materials Project or the Crystallography Open Database and relaxing it with the learned potential PET-OMat"}, "ground_state": {"method": "r²SCAN", "program": "dft", "energy_above_hull_meV_per_atom": 57, "magnetic_order": "none"}, "notes_on_the_results": {"notes": ["The plasma frequency is 3.88 eV in the ab plane and 2.50 along c, with a root mean square of 3.48. On their own k-mesh, these sums have 0.31 states per eV and atom at the Fermi level.", "The resistivity times λ is 18.7 × 10⁻¹⁶ Ω m² in the ab plane and 32.5 along c, with a harmonic mean of 21.8."]}, "run_times": {"this_property": ["r²SCAN single point with band energies (8 atoms, 432 k-points, bands at 100 k-points): 27 s on 4 vCPUs (AMD EPYC).", "r²SCAN single point with band energies, 6 runs (8 atoms, 432 k-points): from 12 s (bands at 198 k-points) to 31 s (bands at 1,264 k-points) on 16 vCPUs (AMD EPYC), summing to 1.9 min.", "BoltzTraP2, band interpolation and Boltzmann transport, 4 runs (8 atoms, 6 bands): from 3 s (100 irreducible k-points) to 9 s (1,264 irreducible k-points) on 4 vCPUs (AMD EPYC), summing to 22 s.", "Together these used 34 vCPU-minutes."]}}